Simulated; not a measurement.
{"formula": "Ga2I3", "space_group": "P2_1/c", "property": "relaxed structure and formation energy", "method": {"name": "r²SCAN+rVV10", "program": "our DFT code"}, "notes": ["The values with spin–orbit coupling rest on a further run, with no atom moved. All the others leave it out. In our tests on six compounds, our DFT code and VASP differed by 0.01 eV per atom on average in the coupling's effect on the formation energy.", "The hull is built from a list of measured and predicted phases of these elements, in the same method. Most of those were relaxed by a learned potential and then loosely by DFT, which in a few left the potential's cell as it was.", "A label such as Ga1 counts that element's sites, in the structure's order.", "Our list of phases has no other structure of this formula, so none was compared.", "The gap of a halide in r²SCAN+rVV10 is typically 25 to 35% too narrow, by our tests."], "values": {"formation_energy_eV_per_atom": -0.439, "energy_above_hull_meV_per_atom": 9, "cohesive_energy_eV_per_atom": 2.52, "band_gap_eV": 2.52, "gap_is_direct": false, "least_direct_gap_eV": 2.55, "density_g_per_cm3": 4.7, "volume_Å3_per_atom": 36.73, "magnetic_order": "none", "formation_energy_with_spin_orbit_eV_per_atom": -0.427, "band_gap_with_spin_orbit_eV": 2.45, "least_direct_gap_with_spin_orbit_eV": 2.48, "dimensions_of_bonding": 3, "is_polar": false, "nearest_neighbours_Å": {"Ga–Ga": 2.38, "Ga–I": 2.6}, "neighbours": {"Ga1": "1 Ga at 2.38 Å and 3 I (2 at 2.60 and 1 at 2.62 Å) [GaI₃, with angles of 107, 108 and 110°]", "Ga2": "6 I at 3.25 to 3.52 Å [1 more I at 4.02 Å]", "I1": "3 Ga (1 at 2.60, 1 at 3.25 and 1 at 3.52 Å)", "I2": "3 Ga (1 at 2.62, 1 at 3.25 and 1 at 3.45 Å)", "I3": "3 Ga (1 at 2.60, 1 at 3.27 and 1 at 3.40 Å)"}, "lowest_mixture_of_other_formulas": [{"formula": "GaI2", "space_group": "C2/m", "share_of_atoms": 0.9, "formation_energy_eV_per_atom": -0.499, "structure_is_by_analogy": true}, {"formula": "Ga", "share_of_atoms": 0.1}], "energy_above_that_mixture_meV_per_atom": 9}, "measured": ["Measured at an unlisted temperature: a = 7.603 Å, b = 8.715 Å, c = 13.453 Å and β = 122.94° (Gerlach et al., Zeitschrift für anorganische und allgemeine Chemie 486, 7, 1982; COD 1537331). The relaxed volume is 1.8% smaller. In the measured cell, the relaxed fractional coordinates put the farthest atom 0.30 Å from its measured place.", "Measured: volume 37.40 Å³/atom (diffraction)."], "structure": {"cell": {"a": 7.605, "b": 8.495, "c": 13.577, "beta": 123.12}, "sites": [["Ga", "4e", 0.1254, 0.0987, 0.0593], ["Ga", "4e", 0.2511, 0.6277, 0.2939], ["I", "4e", 0.0604, 0.6629, 0.9146], ["I", "4e", 0.3134, 0.2026, 0.9575], ["I", "4e", 0.4145, 0.5132, 0.7639]], "relaxed_in": "r²SCAN+rVV10", "before_relaxation": {"source": "a measured one from the Crystallography Open Database", "space_group": "P2_1/c", "cell": {"a": 7.603, "b": 8.715, "c": 13.453, "beta": 122.94}, "sites": [["Ga", "4e", 0.1263, 0.097, 0.0573], ["Ga", "4e", 0.2195, 0.6284, 0.2672], ["I", "4e", 0.0648, 0.6704, 0.9206], ["I", "4e", 0.3102, 0.2002, 0.956], ["I", "4e", 0.4104, 0.5079, 0.7652]]}}, "notes_on_the_results": {"notes": ["DFT reaches this structure both by itself and after a learned potential has taken the relaxation's first steps. No distortion of lower symmetry was looked for, except any that an order of spins or orbitals brings, so the crystal may be unstable against one.", "Through its 3 I, Ga1 shares an edge with 1 Ga, and corners with 4 Ga (Ga–I–Ga 94 to 119°). Through its 6 I, Ga2 shares edges with 2 Ga, and corners with 8 Ga (Ga–I–Ga 94 to 138°).", "The formation energy is relative to α-Ga and solid I₂.", "The GaI₂ in the mixture lies 15 meV per atom below a measured form, which is in space group R3c (COD 1537330).", "No moments survive from a start with parallel spins.", "The band gap is indirect, from a point near k = (0, 0.25, 0) to the zone-boundary point k = (0, 0.5, 0.5). The least direct gap lies at a point near k = (0, 0.25, 0). Here k is in the reciprocal axes of the conventional cell."], "on_the_method": {"known_error": "On compounds with a large volume per atom in our tests, it missed measured formation enthalpies by 0.06 eV per atom and volumes by 1.7% on average. Its competing phases and elements may have used any of our builds. Put on one zero, their energies agreed within 0.13 meV per atom in nine of ten, but about one magnetic run in fifty ended in another state."}}, "run_times": {"relaxation_and_ground_state": ["Our DFT code, r²SCAN+rVV10 single point, 2 runs (20 atoms, 12 k-points, spin-polarised): 11 to 13 s each on 16 vCPUs (AMD EPYC).", "Our DFT code, r²SCAN+rVV10 single point (20 atoms, 12 k-points): 20 s on 4 vCPUs (AMD EPYC).", "Our DFT code, r²SCAN+rVV10 relaxation, 3 runs (20 atoms): from 14 s (60 k-points, 2 steps) to 21 s (12 k-points, 9 steps) on 16 vCPUs (AMD EPYC), summing to 51 s.", "Our DFT code, r²SCAN+rVV10 single point with band energies, 5 runs (20 atoms, 18 k-points): from 12 s (bands at 17 k-points) to 30 s (bands at 59 k-points) on 16 vCPUs (AMD EPYC), summing to 94 s.", "Our DFT code, r²SCAN+rVV10+SOC single point with band energies (20 atoms, 12 k-points, bands at 15 k-points): 33 s on 16 vCPUs (AMD EPYC).", "Together these used 55 vCPU-minutes."]}}